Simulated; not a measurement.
{"formula": "MoO3", "space_group": "Pnma", "property": "the optical frequencies, with the atoms that move in each", "method": {"name": "lattice dynamics at Γ, starting from the crystal as relaxed in r²SCAN+rVV10", "program": "our DFT code", "run_in": "r²SCAN+rVV10", "as_run": ["Our DFT code calculated the vibrations at Γ from displacements in r²SCAN+rVV10, for the relaxed crystal."], "in_general": "The harmonic frequencies at the zone centre of the primitive cell are calculated in the ground state's own method and magnetic order, for a metal or an insulator. They leave out the longitudinal shift, anharmonicity and the rest of the zone, so they can't show that a crystal is stable. Against 15 or more crystals' measurements, r²SCAN's and HSE06's highest frequency was typically 2 or 3% off, more if soft. Our DFT code gives the force constants, or VASP the forces on displaced atoms, from which our own scripts take them. The scripts impose the crystal's symmetry and the acoustic sum rule, and find the modes."}, "notes": ["Our DFT code calculated the vibrations at Γ from displacements in r²SCAN+rVV10, for the relaxed crystal."], "structure": {"cell": {"a": 13.766, "b": 3.677, "c": 3.907}, "sites": [["Mo", "4c", 0.105, 0.25, 0.0779], ["O", "4c", 0.0889, 0.25, 0.5205], ["O", "4c", 0.2256, 0.25, 0.0345], ["O", "4c", 0.4338, 0.25, 0.4999]], "relaxed_in": "r²SCAN+rVV10", "starting_structure": "a measured one from the Crystallography Open Database"}, "values": {"lowest_optical_vibration_at_Γ_in_cm⁻¹": 51, "highest_vibration_at_Γ_without_the_longitudinal_shift_in_cm⁻¹": 1058}, "notes_on_the_results": {"notes": ["Optical vibrations at Γ in cm⁻¹, each with the element that has the largest share of its kinetic energy: 51 (67% Mo), 55 (71% Mo), 60 (71% Mo), 78 (70% Mo), 98 (78% Mo), 108 (74% Mo), 126 (86% Mo), 145 (70% Mo), 151 (70% Mo), 193 (100% O), 205 (89% O), 221 (96% O), 229 (87% O), 234 (98% O), 251 (98% O), 254 (71% O), 260 (99% O), 272 (98% O), 273 (86% O), 289 (88% O), 294 (90% O), 334 (85% O), 335 (86% O), 338 (91% O), 345 (82% O), 354 (93% O), 361 (91% O), 366 (97% O), 374 (92% O), 427 (81% O), 466 (91% O), 468 (91% O), 486 (84% O), 534 (96% O), 535 (96% O), 644 (98% O), 644 (98% O), 781 (90% O), 786 (90% O), 788 (90% O), 788 (90% O), 1003 (88% O), 1047 (85% O), 1050 (85% O), 1058 (85% O). In a polar crystal these are the transverse frequencies.", "Each element's frequency in cm⁻¹, if one of its atoms moved in every primitive cell, all in step, with the other atoms held, as a root mean square over sites and directions: Mo 321 and O 518. That leaves out the forces between an atom and its own copies, the nearest 3.7 Å away, so an atom that moved alone could be far faster. The root mean square of all the frequencies at Γ, with the three acoustic ones as zero, is 476 cm⁻¹."]}, "run_times": {"this_calculation": ["Our DFT code, r²SCAN+rVV10 finite-difference Γ-point phonons with their ground state (16 atoms, 50 k-points): 2.6 min on 16 vCPUs (AMD EPYC)."]}}